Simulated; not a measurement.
{"formula": "C13H10ClNO2", "space_group": "P-1", "property": "electric field gradients and quadrupole couplings", "method": {"name": "r²SCAN+rVV10", "program": "dft", "known_error": "In our tests on 74 crystals, 83 quadrupole couplings of various elements lay typically 10% from the measured ones, and within 25% four times in five, though small ones can be far off."}, "notes": ["The gradients are for atoms at rest. Vzz is the tensor's principal value of largest size. A coupling is the size of eQVzz/h, for the isotope's tabulated quadrupole moment Q (Stone, IAEA, INDC(NDS)-0833, 2021). A site's number counts its element's sites in the structure's order.", "Our tests had no ²H, and no ¹⁴N in a molecule. Where water or a CH₃, NH₃ or NH₄ group turns, a measured coupling is an average, and can be far smaller.", "The remaining notes are on the crystal's structure and ground state.", "In a crystal of molecules, the gap in r²SCAN+rVV10 was typically 35 to 45% narrower than by G₀W₀ in our tests."], "caution": "Some of these results are doubtful; see the notes after them.", "structure": {"cell": {"a": 3.717, "b": 11.068, "c": 13.181, "alpha": 91.54, "beta": 90.27, "gamma": 98.1}, "sites": [["C", "2i", 0.0139, 0.0128, 0.2115], ["C", "2i", 0.0434, 0.4779, 0.7947], ["C", "2i", 0.0595, 0.9198, 0.2787], ["C", "2i", 0.0734, 0.2038, 0.7493], ["C", "2i", 0.1099, 0.4215, 0.7018], ["C", "2i", 0.1172, 0.6039, 0.8046], ["C", "2i", 0.1598, 0.0119, 0.8807], ["C", "2i", 0.2391, 0.4938, 0.6207], ["C", "2i", 0.2529, 0.2266, 0.8436], ["C", "2i", 0.2459, 0.9534, 0.3749], ["C", "2i", 0.2549, 0.6767, 0.7258], ["C", "2i", 0.2943, 0.1328, 0.9073], ["C", "2i", 0.3108, 0.6196, 0.6331], ["H", "2i", 0.0561, 0.7343, 0.3859], ["H", "2i", 0.0709, 0.5745, 0.1423], ["H", "2i", 0.12, 0.1058, 0.2339], ["H", "2i", 0.191, 0.9388, 0.9312], ["H", "2i", 0.2833, 0.4497, 0.5483], ["H", "2i", 0.3151, 0.7748, 0.7358], ["H", "2i", 0.3667, 0.3189, 0.8655], ["H", "2i", 0.4162, 0.6752, 0.5704], ["H", "2i", 0.4358, 0.1546, 0.979], ["H", "2i", 0.4994, 0.0852, 0.4559], ["O", "2i", 0.2867, 0.8784, 0.4417], ["O", "2i", 0.3708, 0.0702, 0.3881], ["N", "2i", 0.0338, 0.2956, 0.6845], ["Cl", "2i", 0.0213, 0.6722, 0.92]], "relaxed_in": "r²SCAN+rVV10", "starting_structure": "a measured one from the Crystallography Open Database"}, "values": {"sites": {"C1": {"Vzz_1e21_V_per_m2": 3.48, "asymmetry": 0.26}, "C2": {"Vzz_1e21_V_per_m2": 1.75, "asymmetry": 0.13}, "C3": {"Vzz_1e21_V_per_m2": -0.98, "asymmetry": 0.31}, "C4": {"Vzz_1e21_V_per_m2": -2.83, "asymmetry": 0.69}, "C5": {"Vzz_1e21_V_per_m2": -2.79, "asymmetry": 0.23}, "C6": {"Vzz_1e21_V_per_m2": -3.64, "asymmetry": 0.66}, "C7": {"Vzz_1e21_V_per_m2": 2.34, "asymmetry": 0.12}, "C8": {"Vzz_1e21_V_per_m2": 2.0, "asymmetry": 0.36}, "C9": {"Vzz_1e21_V_per_m2": 1.85, "asymmetry": 0.5}, "C10": {"Vzz_1e21_V_per_m2": 3.43, "asymmetry": 0.93}, "C11": {"Vzz_1e21_V_per_m2": 2.14, "asymmetry": 0.28}, "C12": {"Vzz_1e21_V_per_m2": 3.65, "asymmetry": 0.09}, "C13": {"Vzz_1e21_V_per_m2": 2.97, "asymmetry": 0.14}, "H1": {"Vzz_1e21_V_per_m2": 3.25, "asymmetry": 0.21, "isotope": "2H", "quadrupole_coupling_size_MHz": 0.225, "highest_NQR_line_MHz": 0.181}, "H2": {"Vzz_1e21_V_per_m2": 2.9, "asymmetry": 0.07, "isotope": "2H", "quadrupole_coupling_size_MHz": 0.201, "highest_NQR_line_MHz": 0.154}, "H3": {"Vzz_1e21_V_per_m2": 2.88, "asymmetry": 0.04, "isotope": "2H", "quadrupole_coupling_size_MHz": 0.199, "highest_NQR_line_MHz": 0.151}, "H4": {"Vzz_1e21_V_per_m2": 2.95, "asymmetry": 0.07, "isotope": "2H", "quadrupole_coupling_size_MHz": 0.204, "highest_NQR_line_MHz": 0.156}, "H5": {"Vzz_1e21_V_per_m2": 2.89, "asymmetry": 0.09, "isotope": "2H", "quadrupole_coupling_size_MHz": 0.2, "highest_NQR_line_MHz": 0.154}, "H6": {"Vzz_1e21_V_per_m2": 2.9, "asymmetry": 0.06, "isotope": "2H", "quadrupole_coupling_size_MHz": 0.2, "highest_NQR_line_MHz": 0.153}, "H7": {"Vzz_1e21_V_per_m2": 2.92, "asymmetry": 0.08, "isotope": "2H", "quadrupole_coupling_size_MHz": 0.202, "highest_NQR_line_MHz": 0.155}, "H8": {"Vzz_1e21_V_per_m2": 2.88, "asymmetry": 0.06, "isotope": "2H", "quadrupole_coupling_size_MHz": 0.199, "highest_NQR_line_MHz": 0.153}, "H9": {"Vzz_1e21_V_per_m2": 2.86, "asymmetry": 0.05, "isotope": "2H", "quadrupole_coupling_size_MHz": 0.198, "highest_NQR_line_MHz": 0.151}, "H10": {"Vzz_1e21_V_per_m2": 2.33, "asymmetry": 0.18, "isotope": "2H", "quadrupole_coupling_size_MHz": 0.161, "highest_NQR_line_MHz": 0.128}, "O1": {"Vzz_1e21_V_per_m2": -12.2, "asymmetry": 0.61, "isotope": "17O", "quadrupole_coupling_size_MHz": 7.55, "highest_NQR_line_MHz": 2.13}, "O2": {"Vzz_1e21_V_per_m2": 12.9, "asymmetry": 0.2, "isotope": "17O", "quadrupole_coupling_size_MHz": 7.99, "highest_NQR_line_MHz": 2.38}, "N": {"Vzz_1e21_V_per_m2": -8.35, "asymmetry": 0.41, "isotope": "14N", "quadrupole_coupling_size_MHz": 4.13, "highest_NQR_line_MHz": 3.52}, "Cl": {"Vzz_1e21_V_per_m2": 34.6, "asymmetry": 0.09, "Vzz_axis": "towards a neighbouring C", "isotope": "35Cl", "quadrupole_coupling_size_MHz": 68.4, "highest_NQR_line_MHz": 34.2}}}, "ground_state": {"method": "r²SCAN+rVV10", "program": "dft", "energy_above_hull_meV_per_atom": 232, "magnetic_order": "none"}, "notes_on_the_results": {"notes": ["By Löwdin's projections, Cl's p orbital along the axis of Vzz holds 1.28 electrons, and the two across it 1.94 each on average. These counts move charge from anions to cations, so they compare only between sites with like neighbours, and to about 0.03 electron. In our tests such counts followed large changes of a gradient, but not always those of about 10%.", "Where the asymmetry is near 1, Vzz's sign and axis say little."]}, "run_times": {"this_property": ["r²SCAN+rVV10 single point with electric field gradients (54 atoms, 80 k-points): 19 s on 16 vCPUs (AMD EPYC).", "r²SCAN+rVV10 single point (54 atoms, 80 k-points): 35 s on 16 vCPUs (AMD EPYC).", "Together these used 14 vCPU-minutes."]}}